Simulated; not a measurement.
{"formula": "Tl3AgBe2F8", "space_group": "P-3m1", "property": "band gap", "method": {"name": "HSE06, without phonons or spin–orbit coupling, but for the values that name the coupling", "program": "dft", "known_error": "In our tests on ten halides of Tl or Pb, HSE06 without spin–orbit coupling missed the measured gap by 0.3 eV on average, either way."}, "notes": ["The change that spin–orbit coupling makes to the gap is from HSE06 made self-consistent with it.", "In our tests on five halides of Tl or Pb, HSE06's gap with the coupling was 0.4 to 1.0 eV narrower than the measured one."], "values": {"band_gap_eV": 4.98, "gap_type": "direct", "valence_top_at": "L", "conduction_bottom_at": "L", "least_direct_gap_eV": 4.98, "band_gap_with_spin_orbit_eV": 4.83, "least_direct_gap_with_spin_orbit_eV": 4.83}, "structure": {"cell": {"a": 5.746, "c": 7.573}, "sites": [["Tl", "1a", 0, 0, 0], ["Tl", "2d", "1/3", "2/3", 0.3264], ["Ag", "1b", 0, 0, 0.5], ["Be", "2d", "1/3", "2/3", 0.789], ["F", "2d", "1/3", "2/3", 0.9904], ["F", "6i", 0.1864, 0.8136, 0.7143]], "relaxed_in": "r²SCAN", "starting_structure": "a guess, made by putting other elements into another crystal's structure, and relaxing or resizing it with learned potentials"}, "ground_state": {"method": "r²SCAN", "program": "dft", "energy_above_hull_meV_per_atom": 2, "band_gap_eV": 3.85, "band_gap_with_spin_orbit_eV": 3.63, "magnetic_order": "none"}, "notes_on_the_results": {"notes": ["The valence bands are as high at M, to within 0.01 eV."]}, "run_times": {"this_property": ["HSE06 single point with band energies, 2 runs (14 atoms): 14 s (36 k-points, bands at 3 k-points) and 16 s (18 k-points, bands at 2 k-points) on 16 vCPUs (Intel Xeon).", "HSE06+SOC single point with band energies (14 atoms, 18 k-points, bands at 2 k-points): 41 s on 16 vCPUs (AMD EPYC).", "Together these used 19 vCPU-minutes."]}}